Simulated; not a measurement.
{"formula": "PbCl2", "space_group": "Pnma", "property": "the gap in a hybrid made for molecules, with unscreened exchange at long range", "method": {"name": "a long-range corrected hybrid, starting from the crystal as relaxed in r²SCAN+rVV10", "program": "dft", "settings": {"hybrid": "CAM-B3LYP"}, "run_in": "CAM-B3LYP", "as_run": ["The DFT code calculated the crystal as relaxed in r²SCAN+rVV10, with no atom moved, in CAM-B3LYP, which has 19% exact exchange at short range and 65% at long range, with parameters fitted to molecules."], "in_general": "CAM-B3LYP (Yanai et al., 2004) and LC-ωPBE (Vydrov and Scuseria, 2006) lack a crystal's screening. Spin–orbit coupling and zero-point motion are left out. Allowing for those, in our tests CAM-B3LYP's gaps were 1 to 3 eV too wide in semiconductors and main-group oxides, and LC-ωPBE's 4 to 5, reaching 5 and 7 with partly filled d shells. CAM-B3LYP was within about 1 eV in alkali halides and alkaline-earth fluorides. The DFT code gives the levels and the moments. Our own scripts find the band edges, taking levels between the k-mesh's points from a like hybrid of shorter range.", "caveats": ["Spin–orbit coupling, which is left out, may narrow this gap. In our tests on 186 insulators with lead, pooled over methods from PBE and r²SCAN to hybrids and G₀W₀, it took 0.3 eV off the gap in the median, and up to 1.4."]}, "notes": ["The DFT code calculated the crystal as relaxed in r²SCAN+rVV10, with no atom moved, in CAM-B3LYP, which has 19% exact exchange at short range and 65% at long range, with parameters fitted to molecules."], "structure": {"cell": {"a": 7.565, "b": 4.52, "c": 9.05}, "sites": [["Pb", "4c", 0.2382, 0.25, 0.0966], ["Cl", "4c", 0.0208, 0.25, 0.8382], ["Cl", "4c", 0.1422, 0.25, 0.4247]], "relaxed_in": "r²SCAN+rVV10", "starting_structure": "a measured one from the Crystallography Open Database"}, "values": {"band_gap_by_CAM-B3LYP_in_eV": 7.6}, "notes_on_the_results": {"notes": ["Band gap (CAM-B3LYP): 7.60 eV, indirect, from the zone-boundary point k = (0, 0.5, 0) to a point near k = (0.36, 0.26, 0.02). The least direct gap is 7.77 eV, at a point near k = (0.33, 0.31, 0). Spin–orbit coupling, which is left out, may narrow this gap. In our tests on 186 insulators with lead, pooled over methods from PBE and r²SCAN to hybrids and G₀W₀, it took 0.3 eV off the gap in the median, and up to 1.4. r²SCAN+rVV10's own gap is 4.25 eV, and its least direct gap is 4.38 eV. Here k is in the reciprocal axes of the conventional cell."]}, "run_times": {"this_calculation": ["CAM-B3LYP single point (12 atoms, 16 k-points): 29 s on 16 vCPUs (AMD EPYC).", "The DFT code, double-range-separated hybrid single point with band energies (12 atoms, 16 k-points, bands at 9 k-points): 1.9 min on 16 vCPUs (AMD EPYC).", "Together these used 38 vCPU-minutes."]}}